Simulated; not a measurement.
{"material": "amorphous Zn₀.₈Sr₀.₂O₁ on GaN", "family": "amorphous insulators on GaN and silicon carbide", "design": {"channel": "GaN", "host": "Zn", "guest": "Sr", "share": 0.2, "nitrogen": 0}, "what": "one periodic stack of amorphous Zn₀.₈Sr₀.₂O₁ and GaN(0001), with two interfaces", "formula": "Ga120Sr14Zn56H18N120O79", "method": "Quenched from the melt with the learned potential PET-MAD, and partly relaxed in r²SCAN with the channel's inner planes held. The barriers use this stack's line-up, HSE06 edges for the channel, and dielectric-dependent PBE0 edges for the vibrating glass. The channel is two mirrored halves, whose backs are capped with hydrogen and face each other across a gap.", "check_against_measurements": {"summary": "Barriers for holes were compared with 18 photoemission values from three groups, mostly of simple oxides on GaN. A change of insulator within one group's values was 0.63 eV off, against 1.03 eV for predicting no change, but among the metal oxides alone it was hardly better than predicting no change. Barriers for electrons failed the same check (1.6 eV off, no better than no change), and oxynitrides, the interface's own dipole and the other properties are unchecked.", "properties": {"barrier for holes": {"bar": "missed, with an error in a change of 0.63 eV, where 0.5 was allowed and predicting no change gives 1.03", "least_change_taken_as_resolved": "0.65 eV"}}, "failed": {"barrier for electrons": "an error in a change of 1.63 eV, against a bar of 0.50 and 1.60 for predicting no change"}}, "known_limit": "Against 12 measured cases on GaN and SiC, ten of this method's conduction edges were within about 0.8 eV, as often high as low. MgO's was about 3 eV too low, and that of an oxide of Al and Ti 1.5 eV too high. So a change in the barrier for electrons between insulators was no better than predicting none.", "caveats": ["By our own rule, a cell is partly crystallised if its cations' strongest Bragg peak is over half a perfect crystal's. Glassy ones have 0.15 to 0.4 of it, and some lie between.", "The hybrid's gaps of these glasses can miss those of real films by about 2 eV either way. Silica's is 9.9 eV against a measured 8.9 (Afanas'ev and Stesmans, 2000), and MgO's barriers on GaN are 2.3 eV for holes and 0.1 for electrons, against a measured 1.2 and 2.8 (Supardan and colleagues, 2019)."], "against_photoemission": "This very pair wasn't compared. In the check's ZnO on GaN, the barrier for holes is 0.71 eV below one group's measured value. This design may miss by another amount.", "quench_ps": 13.8, "partly_crystallised": false, "strongest_bragg_peak_of_the_cations": 0.31, "barriers_ev": {"electrons": -0.158, "holes": 0.504}, "r2scan_gap_at_one_k_point_ev": 1.932, "largest_force_left_ev_angstrom": 0.177, "structure_from_learned_potential": {"lattice_angstrom": [[9.567, 5.524, 0.0], [-9.567, 5.524, 0.0], [0.0, 0.0, 50.885]], "sites_fractional": [["Ga", 0.005, 0.5018, 0.5486], ["Ga", 0.1681, 0.8323, 0.5524], ["Ga", 0.0051, 0.0039, 0.5518], ["Ga", 0.171, 0.3347, 0.5505], ["Ga", 0.3368, 0.6714, 0.5523], ["Ga", 0.3381, 0.1688, 0.5509], ["Ga", 0.5048, 0.5072, 0.5519], ["Ga", 0.6705, 0.8369, 0.5513], ["Ga", 0.5026, 0.0021, 0.5532], ["Ga", 0.6692, 0.3379, 0.5508], ["Ga", 0.8367, 0.6675, 0.5502], ["Ga", 0.8372, 0.1738, 0.5521], ["N", 0.172, 0.6708, 0.5384], ["N", 0.3357, 0.9999, 0.5398], ["N", 0.171, 0.1677, 0.5387], ["N", 0.3369, 0.5049, 0.5389], ["N", 0.5035, 0.8371, 0.5395], ["N", 0.5019, 0.3384, 0.539], ["N", 0.6703, 0.6709, 0.5387], ["N", 0.8376, 0.0052, 0.5398], ["N", 0.6676, 0.1683, 0.5392], ["N", 0.8365, 0.5014, 0.5378], ["N", 0.0044, 0.8369, 0.5388], ["N", 0.0039, 0.3334, 0.5381], ["Ga", 0.1681, 0.668, 0.5002], ["Ga", 0.3338, 0.9996, 0.5009], ["Ga", 0.167, 0.1665, 0.5003], ["Ga", 0.3341, 0.501, 0.5006], ["Ga", 0.5002, 0.8339, 0.5008], ["Ga", 0.5002, 0.3343, 0.5005], ["Ga", 0.6668, 0.6671, 0.5003], ["Ga", 0.8341, 0.0009, 0.5009], ["Ga", 0.6666, 0.1664, 0.5008], ["Ga", 0.8333, 0.5, 0.4998], ["Ga", 0.0011, 0.8341, 0.5006], ["Ga", 0.0001, 0.3325, 0.5], ["N", 0.0, 0.5, 0.4878], ["N", 0.1667, 0.8333, 0.4878], ["N", 0.0, 0.0, 0.4878], ["N", 0.1667, 0.3333, 0.4878], ["N", 0.3333, 0.6667, 0.4878], ["N", 0.3333, 0.1667, 0.4878], ["N", 0.5, 0.5, 0.4878], ["N", 0.6667, 0.8333, 0.4878], ["N", 0.5, 0.0, 0.4878], ["N", 0.6667, 0.3333, 0.4878], ["N", 0.8333, 0.6667, 0.4878], ["N", 0.8333, 0.1667, 0.4878], ["Ga", 0.0, 0.5, 0.4493], ["Ga", 0.1667, 0.8333, 0.4493], ["Ga", 0.0, 0.0, 0.4493], ["Ga", 0.1667, 0.3333, 0.4493], ["Ga", 0.3333, 0.6667, 0.4493], ["Ga", 0.3333, 0.1667, 0.4493], ["Ga", 0.5, 0.5, 0.4493], ["Ga", 0.6667, 0.8333, 0.4493], ["Ga", 0.5, 0.0, 0.4493], ["Ga", 0.6667, 0.3333, 0.4493], ["Ga", 0.8333, 0.6667, 0.4493], ["Ga", 0.8333, 0.1667, 0.4493], ["N", 0.1667, 0.6667, 0.4367], ["N", 0.3333, 1.0, 0.4367], ["N", 0.1667, 0.1667, 0.4367], ["N", 0.3333, 0.5, 0.4367], ["N", 0.5, 0.8333, 0.4367], ["N", 0.5, 0.3333, 0.4367], ["N", 0.6667, 0.6667, 0.4367], ["N", 0.8333, 1.0, 0.4367], ["N", 0.6667, 0.1667, 0.4367], ["N", 0.8333, 0.5, 0.4367], ["N", 0.0, 0.8333, 0.4367], ["N", 1.0, 0.3333, 0.4367], ["Ga", 0.1667, 0.6667, 0.3983], ["Ga", 0.3333, 1.0, 0.3983], ["Ga", 0.1667, 0.1667, 0.3983], ["Ga", 0.3333, 0.5, 0.3983], ["Ga", 0.5, 0.8333, 0.3983], ["Ga", 0.5, 0.3333, 0.3983], ["Ga", 0.6667, 0.6667, 0.3983], ["Ga", 0.8333, 1.0, 0.3983], ["Ga", 0.6667, 0.1667, 0.3983], ["Ga", 0.8333, 0.5, 0.3983], ["Ga", 0.0, 0.8333, 0.3983], ["Ga", 1.0, 0.3333, 0.3983], ["N", 0.0, 0.5, 0.3857], ["N", 0.1667, 0.8333, 0.3857], ["N", 0.0, 0.0, 0.3857], ["N", 0.1667, 0.3333, 0.3857], ["N", 0.3333, 0.6667, 0.3857], ["N", 0.3333, 0.1667, 0.3857], ["N", 0.5, 0.5, 0.3857], ["N", 0.6667, 0.8333, 0.3857], ["N", 0.5, 0.0, 0.3857], ["N", 0.6667, 0.3333, 0.3857], ["N", 0.8333, 0.6667, 0.3857], ["N", 0.8333, 0.1667, 0.3857], ["Ga", 0.0, 0.5, 0.3472], ["Ga", 0.1667, 0.8333, 0.3472], ["Ga", 0.0, 0.0, 0.3472], ["Ga", 0.1667, 0.3333, 0.3472], ["Ga", 0.3333, 0.6667, 0.3472], ["Ga", 0.3333, 0.1667, 0.3472], ["Ga", 0.5, 0.5, 0.3472], ["Ga", 0.6667, 0.8333, 0.3472], ["Ga", 0.5, 0.0, 0.3472], ["Ga", 0.6667, 0.3333, 0.3472], ["Ga", 0.8333, 0.6667, 0.3472], ["Ga", 0.8333, 0.1667, 0.3472], ["N", 0.1667, 0.6667, 0.3347], ["N", 0.3333, 1.0, 0.3347], ["N", 0.1667, 0.1667, 0.3347], ["N", 0.3333, 0.5, 0.3347], ["N", 0.5, 0.8333, 0.3347], ["N", 0.5, 0.3333, 0.3347], ["N", 0.6667, 0.6667, 0.3347], ["N", 0.8333, 1.0, 0.3347], ["N", 0.6667, 0.1667, 0.3347], ["N", 0.8333, 0.5, 0.3347], ["N", 0.0, 0.8333, 0.3347], ["N", 1.0, 0.3333, 0.3347], ["H", 0.3333, 1.0, 0.3146], ["H", 0.1667, 0.1667, 0.3146], ["H", 0.3333, 0.5, 0.3146], ["H", 0.5, 0.8333, 0.3146], ["H", 0.6667, 0.6667, 0.3146], ["H", 0.6667, 0.1667, 0.3146], ["H", 0.8333, 0.5, 0.3146], ["H", 0.0, 0.8333, 0.3146], ["H", 1.0, 0.3333, 0.3146], ["Ga", 0.9968, 0.4932, 0.999], ["Ga", 0.1654, 0.8317, 0.0001], ["Ga", 0.9987, 0.9996, 0.0032], ["Ga", 0.162, 0.3293, 0.9998], ["Ga", 0.3316, 0.665, 0.0071], ["Ga", 0.3316, 0.1634, 0.0003], ["Ga", 0.4988, 0.4992, 0.9995], ["Ga", 0.6702, 0.8331, 0.9981], ["Ga", 0.5003, 0.9977, 0.9993], ["Ga", 0.6631, 0.3272, 0.9991], ["Ga", 0.8326, 0.6623, 0.0006], ["Ga", 0.8333, 0.1664, 0.9985], ["N", 0.1633, 0.6632, 0.0127], ["N", 0.3334, 0.9974, 0.0124], ["N", 0.1687, 0.168, 0.0133], ["N", 0.3316, 0.4973, 0.0126], ["N", 0.5019, 0.8307, 0.012], ["N", 0.4977, 0.3322, 0.0122], ["N", 0.6657, 0.6656, 0.0118], ["N", 0.829, 0.9984, 0.013], ["N", 0.6653, 0.1638, 0.0125], ["N", 0.8313, 0.4948, 0.0121], ["N", 0.9979, 0.8288, 0.0134], ["N", 0.9989, 0.3311, 0.0127], ["Ga", 0.1641, 0.6661, 0.0517], ["Ga", 0.3337, 0.9999, 0.0508], ["Ga", 0.1676, 0.1673, 0.0514], ["Ga", 0.3332, 0.4975, 0.0517], ["Ga", 0.5028, 0.8355, 0.0514], ["Ga", 0.5002, 0.3331, 0.0507], ["Ga", 0.6668, 0.6671, 0.0506], ["Ga", 0.8322, 0.0003, 0.051], ["Ga", 0.6673, 0.1669, 0.0506], ["Ga", 0.8328, 0.4988, 0.0506], ["Ga", 0.9996, 0.8324, 0.0514], ["Ga", 0.9994, 0.3326, 0.0508], ["N", 0.0, 0.5, 0.0636], ["N", 0.1667, 0.8333, 0.0636], ["N", 0.0, 0.0, 0.0636], ["N", 0.1667, 0.3333, 0.0636], ["N", 0.3333, 0.6667, 0.0636], ["N", 0.3333, 0.1667, 0.0636], ["N", 0.5, 0.5, 0.0636], ["N", 0.6667, 0.8333, 0.0636], ["N", 0.5, 0.0, 0.0636], ["N", 0.6667, 0.3333, 0.0636], ["N", 0.8333, 0.6667, 0.0636], ["N", 0.8333, 0.1667, 0.0636], ["Ga", 0.0, 0.5, 0.1021], ["Ga", 0.1667, 0.8333, 0.1021], ["Ga", 0.0, 0.0, 0.1021], ["Ga", 0.1667, 0.3333, 0.1021], ["Ga", 0.3333, 0.6667, 0.1021], ["Ga", 0.3333, 0.1667, 0.1021], ["Ga", 0.5, 0.5, 0.1021], ["Ga", 0.6667, 0.8333, 0.1021], ["Ga", 0.5, 0.0, 0.1021], ["Ga", 0.6667, 0.3333, 0.1021], ["Ga", 0.8333, 0.6667, 0.1021], ["Ga", 0.8333, 0.1667, 0.1021], ["N", 0.1667, 0.6667, 0.1147], ["N", 0.3333, 1.0, 0.1147], ["N", 0.1667, 0.1667, 0.1147], ["N", 0.3333, 0.5, 0.1147], ["N", 0.5, 0.8333, 0.1147], ["N", 0.5, 0.3333, 0.1147], ["N", 0.6667, 0.6667, 0.1147], ["N", 0.8333, 1.0, 0.1147], ["N", 0.6667, 0.1667, 0.1147], ["N", 0.8333, 0.5, 0.1147], ["N", 0.0, 0.8333, 0.1147], ["N", 1.0, 0.3333, 0.1147], ["Ga", 0.1667, 0.6667, 0.1531], ["Ga", 0.3333, 1.0, 0.1531], ["Ga", 0.1667, 0.1667, 0.1531], ["Ga", 0.3333, 0.5, 0.1531], ["Ga", 0.5, 0.8333, 0.1531], ["Ga", 0.5, 0.3333, 0.1531], ["Ga", 0.6667, 0.6667, 0.1531], ["Ga", 0.8333, 1.0, 0.1531], ["Ga", 0.6667, 0.1667, 0.1531], ["Ga", 0.8333, 0.5, 0.1531], ["Ga", 0.0, 0.8333, 0.1531], ["Ga", 1.0, 0.3333, 0.1531], ["N", 0.0, 0.5, 0.1657], ["N", 0.1667, 0.8333, 0.1657], ["N", 0.0, 0.0, 0.1657], ["N", 0.1667, 0.3333, 0.1657], ["N", 0.3333, 0.6667, 0.1657], ["N", 0.3333, 0.1667, 0.1657], ["N", 0.5, 0.5, 0.1657], ["N", 0.6667, 0.8333, 0.1657], ["N", 0.5, 0.0, 0.1657], ["N", 0.6667, 0.3333, 0.1657], ["N", 0.8333, 0.6667, 0.1657], ["N", 0.8333, 0.1667, 0.1657], ["Ga", 0.0, 0.5, 0.2042], ["Ga", 0.1667, 0.8333, 0.2042], ["Ga", 0.0, 0.0, 0.2042], ["Ga", 0.1667, 0.3333, 0.2042], ["Ga", 0.3333, 0.6667, 0.2042], ["Ga", 0.3333, 0.1667, 0.2042], ["Ga", 0.5, 0.5, 0.2042], ["Ga", 0.6667, 0.8333, 0.2042], ["Ga", 0.5, 0.0, 0.2042], ["Ga", 0.6667, 0.3333, 0.2042], ["Ga", 0.8333, 0.6667, 0.2042], ["Ga", 0.8333, 0.1667, 0.2042], ["N", 0.1667, 0.6667, 0.2167], ["N", 0.3333, 1.0, 0.2167], ["N", 0.1667, 0.1667, 0.2167], ["N", 0.3333, 0.5, 0.2167], ["N", 0.5, 0.8333, 0.2167], ["N", 0.5, 0.3333, 0.2167], ["N", 0.6667, 0.6667, 0.2167], ["N", 0.8333, 1.0, 0.2167], ["N", 0.6667, 0.1667, 0.2167], ["N", 0.8333, 0.5, 0.2167], ["N", 0.0, 0.8333, 0.2167], ["N", 1.0, 0.3333, 0.2167], ["H", 0.3333, 1.0, 0.2368], ["H", 0.1667, 0.1667, 0.2368], ["H", 0.3333, 0.5, 0.2368], ["H", 0.5, 0.8333, 0.2368], ["H", 0.6667, 0.6667, 0.2368], ["H", 0.6667, 0.1667, 0.2368], ["H", 0.8333, 0.5, 0.2368], ["H", 0.0, 0.8333, 0.2368], ["H", 1.0, 0.3333, 0.2368], ["Zn", 0.61, 0.0979, 0.8868], ["Zn", 0.2531, 0.679, 0.7995], ["O", 0.5269, 0.1167, 0.7977], ["Zn", 0.0163, 0.7758, 0.7872], ["Zn", 0.683, 0.1365, 0.8218], ["Zn", 0.3482, 0.3411, 0.6006], ["Zn", 0.5716, 0.2889, 0.7821], ["O", 0.6746, 0.8412, 0.5885], ["O", 0.5659, 0.0233, 0.8512], ["Zn", 0.896, 0.1523, 0.734], ["Zn", 0.4626, 0.2896, 0.9042], ["O", 0.8834, 0.5843, 0.7716], ["O", 0.3014, 0.4508, 0.6891], ["O", 0.6362, 0.4561, 0.912], ["Zn", 0.5168, 0.8052, 0.6805], ["O", 0.325, 0.1539, 0.9629], ["Sr", 0.7539, 0.6239, 0.879], ["Sr", 0.8549, 0.4159, 0.7351], ["O", 0.1526, 0.7757, 0.8112], ["Zn", 0.1034, 0.6502, 0.6986], ["Zn", 0.5474, 0.9904, 0.7222], ["O", 0.6593, 0.9462, 0.8029], ["O", 0.8467, 0.975, 0.7532], ["O", 0.4907, 0.5005, 0.9628], ["O", 0.3765, 0.3487, 0.6382], ["O", 0.0023, 0.0026, 0.9679], ["Zn", 0.7203, 0.8505, 0.6501], ["Zn", 0.3438, 0.6496, 0.7404], ["O", 0.8263, 0.5652, 0.8388], ["O", 0.2651, 0.1508, 0.8401], ["Zn", 0.5565, 0.5126, 0.7614], ["Sr", 0.5401, 0.5607, 0.7032], ["O", 0.6954, 0.6761, 0.7426], ["O", 0.0121, 0.0044, 0.5888], ["O", 0.1707, 0.4779, 0.8033], ["Zn", 0.027, 0.7023, 0.8411], ["O", 0.58, 0.3509, 0.747], ["O", 0.1611, 0.8223, 0.5894], ["O", 0.8366, 0.1906, 0.5887], ["O", 0.4839, 0.6965, 0.6441], ["Zn", 0.7651, 0.5814, 0.8028], ["Zn", 0.9956, 0.6543, 0.602], ["O", 0.3741, 0.4942, 0.7491], ["O", 0.9281, 0.6691, 0.7055], ["Zn", 0.7133, 0.8457, 0.7264], ["O", 0.0594, 0.5581, 0.8599], ["O", 0.5642, 0.4482, 0.7977], ["Zn", 0.6783, 0.0148, 0.9472], ["Zn", 0.5166, 0.1781, 0.6042], ["O", 0.0762, 0.875, 0.7526], ["O", 0.7305, 0.1427, 0.7195], ["Zn", 0.1443, 0.4715, 0.943], ["O", 0.6825, 0.839, 0.9608], ["Zn", 0.5133, 0.9529, 0.7816], ["Sr", 0.332, 0.8427, 0.6295], ["O", 0.2176, 0.987, 0.6389], ["O", 0.085, 0.8672, 0.8641], ["Zn", 0.3721, 0.0149, 0.6863], ["Zn", 0.1755, 0.513, 0.8404], ["Zn", 0.8841, 0.7043, 0.741], ["O", 0.6427, 0.3182, 0.963], ["Zn", 0.6523, 0.4897, 0.9487], ["O", 0.3585, 0.1776, 0.6859], ["O", 0.3565, 0.793, 0.77], ["O", 0.5071, 0.9886, 0.9634], ["Zn", 0.8577, 0.4123, 0.8482], ["O", 0.1709, 0.3379, 0.9636], ["O", 0.1803, 0.334, 0.5868], ["O", 0.0153, 0.5016, 0.5847], ["O", 0.977, 0.6238, 0.9109], ["O", 0.4881, 0.9559, 0.6725], ["Zn", 0.0509, 0.0391, 0.756], ["O", 0.0866, 0.1826, 0.7243], ["Zn", 0.8204, 0.5178, 0.6795], ["Sr", 0.9921, 0.137, 0.9311], ["Sr", 0.7276, 0.1715, 0.6689], ["O", 0.8602, 0.7916, 0.8033], ["Zn", 0.8879, 0.1974, 0.8819], ["Sr", 0.3099, 0.3383, 0.8124], ["O", 0.841, 0.6685, 0.5861], ["O", 0.9218, 0.4233, 0.6853], ["O", 0.8272, 0.6532, 0.9634], ["Zn", 0.177, 0.5005, 0.6001], ["Zn", 0.8375, 0.3598, 0.6022], ["O", 0.0379, 0.3575, 0.9091], ["Zn", 0.3287, 0.3282, 0.9492], ["Zn", 0.5029, 0.683, 0.6049], ["O", 0.374, 0.7023, 0.8349], ["O", 0.6691, 0.3453, 0.5868], ["O", 0.1667, 0.6412, 0.7319], ["O", 0.7584, 0.0286, 0.6371], ["Zn", 0.854, 0.8333, 0.9507], ["O", 0.7034, 0.8198, 0.6879], ["O", 0.3376, 0.675, 0.5892], ["O", 0.2669, 0.6165, 0.9196], ["O", 0.3438, 0.1681, 0.5881], ["Zn", 0.5062, 0.3015, 0.6613], ["Zn", 0.3284, 0.4946, 0.6524], ["Sr", 0.3298, 0.9858, 0.8352], ["O", 0.5856, 0.6952, 0.883], ["O", 0.1487, 0.7181, 0.6641], ["Zn", 0.678, 0.0151, 0.6034], ["Sr", 0.6777, 0.519, 0.6218], ["Zn", 0.2263, 0.8289, 0.7448], ["Zn", 0.0091, 0.6631, 0.9481], ["O", 0.0655, 0.1258, 0.6643], ["Sr", 0.0054, 0.8631, 0.6691], ["O", 0.2955, 0.2902, 0.9125], ["Zn", 0.4313, 0.6124, 0.8629], ["Sr", 0.3428, 0.1912, 0.7337], ["Sr", 0.4985, 0.6794, 0.9268], ["O", 0.9924, 0.3243, 0.7562], ["Zn", 0.0526, 0.8116, 0.8989], ["O", 0.001, 0.9067, 0.9228], ["O", 0.8955, 0.51, 0.6296], ["Zn", 0.9815, 0.3642, 0.7913], ["Zn", 0.1845, 0.3267, 0.8877], ["Zn", 0.2456, 0.1604, 0.6528], ["O", 0.2757, 0.4335, 0.8574], ["O", 0.5052, 0.5198, 0.5887], ["O", 0.5909, 0.2283, 0.6388], ["O", 0.7373, 0.0717, 0.9114], ["Zn", 0.1526, 0.9847, 0.9503], ["O", 0.8467, 0.305, 0.8173], ["O", 0.8384, 0.1746, 0.963], ["O", 0.4905, 0.1352, 0.9094], ["O", 0.5079, 0.0059, 0.5903], ["O", 0.5077, 0.796, 0.7211], ["O", 0.0192, 0.1378, 0.879], ["O", 0.0045, 0.4978, 0.9628], ["Zn", 0.0418, 0.5174, 0.6531], ["O", 0.6446, 0.4841, 0.6718], ["Sr", 0.8098, 0.3418, 0.9264], ["Zn", 0.1753, 0.996, 0.6027], ["Zn", 0.1048, 0.0557, 0.8598], ["Zn", 0.1091, 0.5621, 0.8963], ["Zn", 0.5495, 0.8598, 0.8343], ["Zn", 0.484, 0.1335, 0.9473], ["Zn", 0.8458, 0.8345, 0.6006], ["Sr", 0.0055, 0.1796, 0.6207], ["O", 0.1583, 0.8261, 0.9643], ["Zn", 0.7819, 0.8865, 0.7875], ["O", 0.7806, 0.285, 0.8769], ["O", 0.2023, 0.1976, 0.7731], ["O", 0.3735, 0.9892, 0.7258], ["O", 0.8274, 0.7749, 0.6363], ["Zn", 0.1482, 0.2693, 0.6903], ["O", 0.1457, 0.4426, 0.6363], ["Zn", 0.18, 0.3411, 0.7524]]}, "structure_after_r2scan": {"lattice_angstrom": [[9.567, 5.524, 0.0], [-9.567, 5.524, 0.0], [0.0, 0.0, 50.885]], "sites_fractional": [["Ga", 0.0004, 0.499, 0.5484], ["Ga", 0.1641, 0.8285, 0.5518], ["Ga", 0.9999, 0.0002, 0.5519], ["Ga", 0.1667, 0.3319, 0.5502], ["Ga", 0.3324, 0.6674, 0.5523], ["Ga", 0.3333, 0.1649, 0.5508], ["Ga", 0.4999, 0.5028, 0.5526], ["Ga", 0.6649, 0.8333, 0.552], ["Ga", 0.4988, 0.9993, 0.5534], ["Ga", 0.6649, 0.335, 0.5511], ["Ga", 0.8317, 0.6657, 0.5505], ["Ga", 0.8326, 0.1708, 0.5522], ["N", 0.1684, 0.6671, 0.5381], ["N", 0.3324, 0.997, 0.5395], ["N", 0.1664, 0.1644, 0.5386], ["N", 0.3339, 0.5019, 0.5389], ["N", 0.4992, 0.8341, 0.5397], ["N", 0.4977, 0.3353, 0.5391], ["N", 0.6649, 0.6677, 0.539], ["N", 0.8325, 0.0016, 0.54], ["N", 0.6637, 0.1659, 0.5392], ["N", 0.8322, 0.4996, 0.538], ["N", 0.0, 0.8339, 0.5387], ["N", 0.9995, 0.3307, 0.5379], ["Ga", 0.1678, 0.6675, 0.5001], ["Ga", 0.3336, 0.9993, 0.5009], ["Ga", 0.1665, 0.166, 0.5004], ["Ga", 0.3339, 0.5008, 0.5007], ["Ga", 0.4998, 0.8337, 0.501], ["Ga", 0.4997, 0.3341, 0.5006], ["Ga", 0.666, 0.6667, 0.5006], ["Ga", 0.8333, 0.0004, 0.5011], ["Ga", 0.666, 0.1661, 0.5009], ["Ga", 0.8327, 0.4999, 0.5], ["Ga", 0.0004, 0.8337, 0.5006], ["Ga", 0.9997, 0.3322, 0.5], ["N", 0.0, 0.5, 0.4878], ["N", 0.1667, 0.8333, 0.4878], ["N", 0.0, 0.0, 0.4878], ["N", 0.1667, 0.3333, 0.4878], ["N", 0.3333, 0.6667, 0.4878], ["N", 0.3333, 0.1667, 0.4878], ["N", 0.5, 0.5, 0.4878], ["N", 0.6667, 0.8333, 0.4878], ["N", 0.5, 0.0, 0.4878], ["N", 0.6667, 0.3333, 0.4878], ["N", 0.8333, 0.6667, 0.4878], ["N", 0.8333, 0.1667, 0.4878], ["Ga", 0.0, 0.5, 0.4493], ["Ga", 0.1667, 0.8333, 0.4493], ["Ga", 0.0, 0.0, 0.4493], ["Ga", 0.1667, 0.3333, 0.4493], ["Ga", 0.3333, 0.6667, 0.4493], ["Ga", 0.3333, 0.1667, 0.4493], ["Ga", 0.5, 0.5, 0.4493], ["Ga", 0.6667, 0.8333, 0.4493], ["Ga", 0.5, 0.0, 0.4493], ["Ga", 0.6667, 0.3333, 0.4493], ["Ga", 0.8333, 0.6667, 0.4493], ["Ga", 0.8333, 0.1667, 0.4493], ["N", 0.1667, 0.6667, 0.4367], ["N", 0.3333, 1.0, 0.4367], ["N", 0.1667, 0.1667, 0.4367], ["N", 0.3333, 0.5, 0.4367], ["N", 0.5, 0.8333, 0.4367], ["N", 0.5, 0.3333, 0.4367], ["N", 0.6667, 0.6667, 0.4367], ["N", 0.8333, 1.0, 0.4367], ["N", 0.6667, 0.1667, 0.4367], ["N", 0.8333, 0.5, 0.4367], ["N", 0.0, 0.8333, 0.4367], ["N", 1.0, 0.3333, 0.4367], ["Ga", 0.1667, 0.6667, 0.3983], ["Ga", 0.3333, 1.0, 0.3983], ["Ga", 0.1667, 0.1667, 0.3983], ["Ga", 0.3333, 0.5, 0.3983], ["Ga", 0.5, 0.8333, 0.3983], ["Ga", 0.5, 0.3333, 0.3983], ["Ga", 0.6667, 0.6667, 0.3983], ["Ga", 0.8333, 1.0, 0.3983], ["Ga", 0.6667, 0.1667, 0.3983], ["Ga", 0.8333, 0.5, 0.3983], ["Ga", 0.0, 0.8333, 0.3983], ["Ga", 1.0, 0.3333, 0.3983], ["N", 0.0, 0.5, 0.3857], ["N", 0.1667, 0.8333, 0.3857], ["N", 0.0, 0.0, 0.3857], ["N", 0.1667, 0.3333, 0.3857], ["N", 0.3333, 0.6667, 0.3857], ["N", 0.3333, 0.1667, 0.3857], ["N", 0.5, 0.5, 0.3857], ["N", 0.6667, 0.8333, 0.3857], ["N", 0.5, 0.0, 0.3857], ["N", 0.6667, 0.3333, 0.3857], ["N", 0.8333, 0.6667, 0.3857], ["N", 0.8333, 0.1667, 0.3857], ["Ga", 0.0, 0.5, 0.3472], ["Ga", 0.1667, 0.8333, 0.3472], ["Ga", 0.0, 0.0, 0.3472], ["Ga", 0.1667, 0.3333, 0.3472], ["Ga", 0.3333, 0.6667, 0.3472], ["Ga", 0.3333, 0.1667, 0.3472], ["Ga", 0.5, 0.5, 0.3472], ["Ga", 0.6667, 0.8333, 0.3472], ["Ga", 0.5, 0.0, 0.3472], ["Ga", 0.6667, 0.3333, 0.3472], ["Ga", 0.8333, 0.6667, 0.3472], ["Ga", 0.8333, 0.1667, 0.3472], ["N", 0.1667, 0.6667, 0.3347], ["N", 0.3333, 1.0, 0.3347], ["N", 0.1667, 0.1667, 0.3347], ["N", 0.3333, 0.5, 0.3347], ["N", 0.5, 0.8333, 0.3347], ["N", 0.5, 0.3333, 0.3347], ["N", 0.6667, 0.6667, 0.3347], ["N", 0.8333, 1.0, 0.3347], ["N", 0.6667, 0.1667, 0.3347], ["N", 0.8333, 0.5, 0.3347], ["N", 0.0, 0.8333, 0.3347], ["N", 1.0, 0.3333, 0.3347], ["H", 0.3333, 1.0, 0.3146], ["H", 0.1667, 0.1667, 0.3146], ["H", 0.3333, 0.5, 0.3146], ["H", 0.5, 0.8333, 0.3146], ["H", 0.6667, 0.6667, 0.3146], ["H", 0.6667, 0.1667, 0.3146], ["H", 0.8333, 0.5, 0.3146], ["H", 0.0, 0.8333, 0.3146], ["H", 1.0, 0.3333, 0.3146], ["Ga", 0.0012, 0.4953, 0.9994], ["Ga", 0.1684, 0.835, 0.0004], ["Ga", 0.0003, 0.0019, 0.0032], ["Ga", 0.1642, 0.3311, 0.9995], ["Ga", 0.334, 0.6676, 0.0063], ["Ga", 0.333, 0.1662, 0.0], ["Ga", 0.5012, 0.5019, 0.9988], ["Ga", 0.6715, 0.8341, 0.9974], ["Ga", 0.5018, 0.0025, 0.9988], ["Ga", 0.667, 0.3348, 0.9984], ["Ga", 0.8361, 0.6656, 0.0005], ["Ga", 0.8344, 0.1685, 0.9983], ["N", 0.1664, 0.6663, 0.0129], ["N", 0.3357, 0.001, 0.0125], ["N", 0.1704, 0.1701, 0.0134], ["N", 0.3337, 0.4997, 0.0124], ["N", 0.5041, 0.8346, 0.0114], ["N", 0.4998, 0.3349, 0.012], ["N", 0.668, 0.6676, 0.0117], ["N", 0.8297, 0.9999, 0.0128], ["N", 0.6674, 0.1692, 0.012], ["N", 0.8355, 0.4985, 0.0121], ["N", 0.0006, 0.8319, 0.0136], ["N", 0.0008, 0.3317, 0.0128], ["Ga", 0.1646, 0.6664, 0.0516], ["Ga", 0.334, 0.0006, 0.0508], ["Ga", 0.1679, 0.1677, 0.0513], ["Ga", 0.3333, 0.4979, 0.0514], ["Ga", 0.5031, 0.836, 0.051], ["Ga", 0.5004, 0.3334, 0.0504], ["Ga", 0.667, 0.6673, 0.0504], ["Ga", 0.8321, 0.0004, 0.0508], ["Ga", 0.6674, 0.1678, 0.0502], ["Ga", 0.8331, 0.4992, 0.0506], ["Ga", 0.9997, 0.8326, 0.0514], ["Ga", 0.9996, 0.3325, 0.0507], ["N", 0.0, 0.5, 0.0636], ["N", 0.1667, 0.8333, 0.0636], ["N", 0.0, 0.0, 0.0636], ["N", 0.1667, 0.3333, 0.0636], ["N", 0.3333, 0.6667, 0.0636], ["N", 0.3333, 0.1667, 0.0636], ["N", 0.5, 0.5, 0.0636], ["N", 0.6667, 0.8333, 0.0636], ["N", 0.5, 0.0, 0.0636], ["N", 0.6667, 0.3333, 0.0636], ["N", 0.8333, 0.6667, 0.0636], ["N", 0.8333, 0.1667, 0.0636], ["Ga", 0.0, 0.5, 0.1021], ["Ga", 0.1667, 0.8333, 0.1021], ["Ga", 0.0, 0.0, 0.1021], ["Ga", 0.1667, 0.3333, 0.1021], ["Ga", 0.3333, 0.6667, 0.1021], ["Ga", 0.3333, 0.1667, 0.1021], ["Ga", 0.5, 0.5, 0.1021], ["Ga", 0.6667, 0.8333, 0.1021], ["Ga", 0.5, 0.0, 0.1021], ["Ga", 0.6667, 0.3333, 0.1021], ["Ga", 0.8333, 0.6667, 0.1021], ["Ga", 0.8333, 0.1667, 0.1021], ["N", 0.1667, 0.6667, 0.1147], ["N", 0.3333, 1.0, 0.1147], ["N", 0.1667, 0.1667, 0.1147], ["N", 0.3333, 0.5, 0.1147], ["N", 0.5, 0.8333, 0.1147], ["N", 0.5, 0.3333, 0.1147], ["N", 0.6667, 0.6667, 0.1147], ["N", 0.8333, 1.0, 0.1147], ["N", 0.6667, 0.1667, 0.1147], ["N", 0.8333, 0.5, 0.1147], ["N", 0.0, 0.8333, 0.1147], ["N", 1.0, 0.3333, 0.1147], ["Ga", 0.1667, 0.6667, 0.1531], ["Ga", 0.3333, 1.0, 0.1531], ["Ga", 0.1667, 0.1667, 0.1531], ["Ga", 0.3333, 0.5, 0.1531], ["Ga", 0.5, 0.8333, 0.1531], ["Ga", 0.5, 0.3333, 0.1531], ["Ga", 0.6667, 0.6667, 0.1531], ["Ga", 0.8333, 1.0, 0.1531], ["Ga", 0.6667, 0.1667, 0.1531], ["Ga", 0.8333, 0.5, 0.1531], ["Ga", 0.0, 0.8333, 0.1531], ["Ga", 1.0, 0.3333, 0.1531], ["N", 0.0, 0.5, 0.1657], ["N", 0.1667, 0.8333, 0.1657], ["N", 0.0, 0.0, 0.1657], ["N", 0.1667, 0.3333, 0.1657], ["N", 0.3333, 0.6667, 0.1657], ["N", 0.3333, 0.1667, 0.1657], ["N", 0.5, 0.5, 0.1657], ["N", 0.6667, 0.8333, 0.1657], ["N", 0.5, 0.0, 0.1657], ["N", 0.6667, 0.3333, 0.1657], ["N", 0.8333, 0.6667, 0.1657], ["N", 0.8333, 0.1667, 0.1657], ["Ga", 0.0, 0.5, 0.2042], ["Ga", 0.1667, 0.8333, 0.2042], ["Ga", 0.0, 0.0, 0.2042], ["Ga", 0.1667, 0.3333, 0.2042], ["Ga", 0.3333, 0.6667, 0.2042], ["Ga", 0.3333, 0.1667, 0.2042], ["Ga", 0.5, 0.5, 0.2042], ["Ga", 0.6667, 0.8333, 0.2042], ["Ga", 0.5, 0.0, 0.2042], ["Ga", 0.6667, 0.3333, 0.2042], ["Ga", 0.8333, 0.6667, 0.2042], ["Ga", 0.8333, 0.1667, 0.2042], ["N", 0.1667, 0.6667, 0.2167], ["N", 0.3333, 1.0, 0.2167], ["N", 0.1667, 0.1667, 0.2167], ["N", 0.3333, 0.5, 0.2167], ["N", 0.5, 0.8333, 0.2167], ["N", 0.5, 0.3333, 0.2167], ["N", 0.6667, 0.6667, 0.2167], ["N", 0.8333, 1.0, 0.2167], ["N", 0.6667, 0.1667, 0.2167], ["N", 0.8333, 0.5, 0.2167], ["N", 0.0, 0.8333, 0.2167], ["N", 1.0, 0.3333, 0.2167], ["H", 0.3333, 1.0, 0.2368], ["H", 0.1667, 0.1667, 0.2368], ["H", 0.3333, 0.5, 0.2368], ["H", 0.5, 0.8333, 0.2368], ["H", 0.6667, 0.6667, 0.2368], ["H", 0.6667, 0.1667, 0.2368], ["H", 0.8333, 0.5, 0.2368], ["H", 0.0, 0.8333, 0.2368], ["H", 1.0, 0.3333, 0.2368], ["Zn", 0.6095, 0.1108, 0.8885], ["Zn", 0.2318, 0.6707, 0.802], ["O", 0.5269, 0.1014, 0.7981], ["Zn", 0.9744, 0.747, 0.7888], ["Zn", 0.6835, 0.131, 0.8231], ["Zn", 0.335, 0.3293, 0.601], ["Zn", 0.5372, 0.2559, 0.7813], ["O", 0.6619, 0.8333, 0.5892], ["O", 0.5605, 0.0379, 0.8536], ["Zn", 0.8523, 0.118, 0.7354], ["Zn", 0.499, 0.3464, 0.904], ["O", 0.8468, 0.5563, 0.7718], ["O", 0.2516, 0.396, 0.6883], ["O", 0.6364, 0.5414, 0.9091], ["Zn", 0.5186, 0.7983, 0.6735], ["O", 0.3261, 0.158, 0.9627], ["Sr", 0.7331, 0.6769, 0.86], ["Sr", 0.8111, 0.3807, 0.7368], ["O", 0.1206, 0.7624, 0.8113], ["Zn", 0.0715, 0.6136, 0.7017], ["Zn", 0.5092, 0.9516, 0.7234], ["O", 0.6524, 0.9374, 0.8089], ["O", 0.8087, 0.9428, 0.7553], ["O", 0.4946, 0.5059, 0.9624], ["O", 0.3216, 0.3075, 0.6385], ["O", 0.005, 0.0033, 0.968], ["Zn", 0.7985, 0.917, 0.6575], ["Zn", 0.3184, 0.6319, 0.7431], ["O", 0.8009, 0.5354, 0.8366], ["O", 0.2348, 0.1146, 0.8397], ["Zn", 0.5189, 0.4798, 0.7602], ["Sr", 0.4879, 0.5445, 0.7028], ["O", 0.658, 0.6422, 0.7408], ["O", 0.0015, 0.9973, 0.5888], ["O", 0.1532, 0.4673, 0.8022], ["Zn", 0.0051, 0.6839, 0.8417], ["O", 0.545, 0.3184, 0.7465], ["O", 0.1526, 0.8138, 0.5883], ["O", 0.8278, 0.185, 0.5887], ["O", 0.4354, 0.6591, 0.6439], ["Zn", 0.7254, 0.5399, 0.8016], ["Zn", 0.9843, 0.6499, 0.6013], ["O", 0.3391, 0.4658, 0.7475], ["O", 0.8991, 0.6387, 0.707], ["Zn", 0.6804, 0.8187, 0.7272], ["O", 0.0478, 0.5521, 0.8608], ["O", 0.5247, 0.4145, 0.7968], ["Zn", 0.6736, 0.0115, 0.9472], ["Zn", 0.5072, 0.1707, 0.6045], ["O", 0.0379, 0.8448, 0.7542], ["O", 0.6896, 0.1133, 0.7208], ["Zn", 0.1576, 0.4751, 0.9421], ["O", 0.6824, 0.8384, 0.9601], ["Zn", 0.5017, 0.9188, 0.787], ["Sr", 0.3108, 0.8166, 0.6288], ["O", 0.1901, 0.9524, 0.6377], ["O", 0.9906, 0.8215, 0.8649], ["Zn", 0.3366, 0.97, 0.6862], ["Zn", 0.1042, 0.4547, 0.8382], ["Zn", 0.8484, 0.6771, 0.7414], ["O", 0.6539, 0.3429, 0.9622], ["Zn", 0.6631, 0.5137, 0.9464], ["O", 0.32, 0.1347, 0.6844], ["O", 0.3393, 0.7818, 0.7712], ["O", 0.5097, 0.0046, 0.9629], ["Zn", 0.8349, 0.4004, 0.8513], ["O", 0.173, 0.3361, 0.9634], ["O", 0.1717, 0.3303, 0.5863], ["O", 0.0052, 0.4974, 0.5844], ["O", 0.9806, 0.6073, 0.9138], ["O", 0.4645, 0.9347, 0.6691], ["Zn", 0.016, 0.011, 0.7561], ["O", 0.0398, 0.1446, 0.7244], ["Zn", 0.7739, 0.4894, 0.6835], ["Sr", 0.9915, 0.1363, 0.9319], ["Sr", 0.6916, 0.1582, 0.67], ["O", 0.8112, 0.7521, 0.8073], ["Zn", 0.8836, 0.1864, 0.8826], ["Sr", 0.2735, 0.3042, 0.812], ["O", 0.8299, 0.6662, 0.5865], ["O", 0.8843, 0.4007, 0.6858], ["O", 0.8379, 0.6606, 0.9636], ["Zn", 0.1651, 0.4936, 0.6003], ["Zn", 0.8297, 0.3561, 0.6023], ["O", 0.0441, 0.3555, 0.91], ["Zn", 0.3345, 0.3343, 0.9486], ["Zn", 0.4916, 0.6714, 0.6065], ["O", 0.3578, 0.744, 0.8331], ["O", 0.6606, 0.3389, 0.587], ["O", 0.1364, 0.6135, 0.7353], ["O", 0.7545, 0.0401, 0.6382], ["Zn", 0.8563, 0.8358, 0.9505], ["O", 0.691, 0.8231, 0.6884], ["O", 0.3286, 0.6653, 0.5891], ["O", 0.2782, 0.6164, 0.9177], ["O", 0.3333, 0.1587, 0.5878], ["Zn", 0.4643, 0.28, 0.6618], ["Zn", 0.2857, 0.4632, 0.653], ["Sr", 0.3276, 0.9695, 0.8324], ["O", 0.5524, 0.7313, 0.8701], ["O", 0.1343, 0.6938, 0.6678], ["Zn", 0.6699, 0.0085, 0.6044], ["Sr", 0.6658, 0.5118, 0.6236], ["Zn", 0.1928, 0.8026, 0.7469], ["Zn", 0.0213, 0.6655, 0.9496], ["O", 0.013, 0.0693, 0.6637], ["Sr", 0.9931, 0.8114, 0.6683], ["O", 0.3151, 0.3133, 0.9113], ["Zn", 0.3695, 0.6133, 0.857], ["Sr", 0.3103, 0.1612, 0.7321], ["Sr", 0.5156, 0.6834, 0.9195], ["O", 0.956, 0.294, 0.7563], ["Zn", 0.9967, 0.7706, 0.8999], ["O", 0.004, 0.9078, 0.9229], ["O", 0.8848, 0.5109, 0.6292], ["Zn", 0.9614, 0.3446, 0.7909], ["Zn", 0.1836, 0.3217, 0.8877], ["Zn", 0.2042, 0.1167, 0.653], ["O", 0.245, 0.4217, 0.855], ["O", 0.4944, 0.5082, 0.5895], ["O", 0.5727, 0.2341, 0.639], ["O", 0.7289, 0.0582, 0.9111], ["Zn", 0.1549, 0.9853, 0.95], ["O", 0.8674, 0.2891, 0.8234], ["O", 0.8362, 0.1737, 0.9628], ["O", 0.5351, 0.1996, 0.9114], ["O", 0.501, 0.0003, 0.5905], ["O", 0.4768, 0.7633, 0.7204], ["O", 0.0164, 0.1311, 0.8802], ["O", 0.0192, 0.5003, 0.9636], ["Zn", 0.0114, 0.4981, 0.6547], ["O", 0.6039, 0.4629, 0.6734], ["Sr", 0.8228, 0.3448, 0.9283], ["Zn", 0.1644, 0.9856, 0.6019], ["Zn", 0.0792, 0.0265, 0.8606], ["Zn", 0.1126, 0.5579, 0.8962], ["Zn", 0.5562, 0.8657, 0.8445], ["Zn", 0.4944, 0.1563, 0.9478], ["Zn", 0.8337, 0.8298, 0.6024], ["Sr", 0.9973, 0.1771, 0.6199], ["O", 0.167, 0.832, 0.9647], ["Zn", 0.7568, 0.8662, 0.7904], ["O", 0.7884, 0.2849, 0.8802], ["O", 0.1717, 0.1724, 0.7717], ["O", 0.334, 0.9531, 0.7248], ["O", 0.8136, 0.7732, 0.638], ["Zn", 0.0977, 0.2166, 0.6898], ["O", 0.1108, 0.4245, 0.6356], ["Zn", 0.1451, 0.3129, 0.751]]}, "definitions": "The barrier for holes is the channel's valence edge less the insulator's, and that for electrons is the insulator's conduction edge less the channel's. By our own rule, the glass's valence edge passes over one filled level for every 20 anions, which in oxides usually puts it 0.2 to 0.7 eV under the highest, and with nitrogen can put it further. Its conduction edge passes over up to as many empty levels that are spread over fewer than ten atoms.", "run_times": ["r²SCAN and HSE06 on the channel's crystal (4 atoms): 11 s on 16 vCPUs (Intel Xeon).", "melt, quench and vibrations of the glass with PET-MAD, 6 runs (130 atoms): 2,488 to 2,893 s each on 4 vCPUs (AMD EPYC).", "r²SCAN relaxation of the glass in the DFT code, 6 runs (130 atoms): 944 to 1,927 s each on 16 vCPUs (Intel Xeon).", "levels of the glass in the DFT code, once with HSE06 and twice with dielectric-dependent PBE0, 6 runs (130 atoms): 876 to 1,721 s each on 16 vCPUs (Intel Xeon).", "melt and quench of the insulator on the channel with PET-MAD, 10 runs (317 atoms): 658 to 2,556 s each on 16 vCPUs (AMD EPYC, Intel Xeon).", "r²SCAN relaxation of the stack in the DFT code, 10 runs (407 atoms): 626 to 1,497 s each on 16 vCPUs (Intel Xeon)."]}